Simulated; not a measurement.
{"formula": "La3ScMg2", "space_group": "Cmmm", "property": "orbital make-up of the electronic states", "method": {"name": "r²SCAN, with Löwdin's projections of the states", "program": "our DFT code", "known_error": "In our tests on 61 crystals, our DFT code and VASP agreed within 0.05 eV on a centre and 1 point on a share nine times in ten, but another choice of orbitals often changes a share by 10 to 60% of itself, and typically moves a centre by 0.1 eV, or by 0.3 for an early metal's d and 0.7 for a metal's p."}, "notes": ["Our DFT code projects the states on free atoms' orbitals, made orthogonal by Löwdin's method, and our own script averages over energy, so counts and shares are approximate.", "A shell's centre is the mean energy of the middle 80% of its filled states, over all its element's atoms, and its marks are the means around their 10% and 90% points. Its count includes its share of the bonds, so a formally empty shell has one too.", "Energies are from the Fermi level, and states are counted down to −12 eV, or −17 for La 5d and Sc 3d. A shell may have gaps between its marks, so its centre is a mean and needn't be a level. Weight in a distant band can pull a mark far out, and the centre too.", "Densities of states are of both spins, and are converged to about 5%, except beside narrow peaks and in dips. Those at the Fermi level are averaged over about 0.1 eV, so beside a steep edge they take in its tail.", "The rest of the states lies in shells that aren't named, such as most elements' outer s, or in no orbital, as between the atoms. Most metals' empty p shells aren't projected on, so their neighbours' counts and shares take in part of that weight.", "The d shells of La and Sc are wide enough to take in part of the neighbours' states, so their weight in the filled states and at the Fermi level can be too high.", "The f shell of La is empty in the free atom, so its count is mixed in from other states, and its weight in the filled states and at the Fermi level depends much on the projection."], "caution": "The crystal's structure or ground state is in some doubt; see the notes after the results.", "structure": {"cell": {"a": 5.595, "b": 16.847, "c": 8.038}, "sites": [["La", "4k", 0, 0, 0.2444], ["La", "8n", 0, 0.3361, 0.2531], ["Sc", "4i", 0, 0.1798, 0], ["Mg", "2b", 0.5, 0, 0], ["Mg", "2c", 0.5, 0, 0.5], ["Mg", "4j", 0, 0.1671, 0.5]], "relaxed_in": "r²SCAN", "starting_structure": "a calculated one from the Alexandria database"}, "values": {"filled_shells": {"La 5d": {"electrons_per_atom": 2.7, "centre_eV": -1.07, "lower_mark_eV": -2.6, "upper_mark_eV": -0.2}, "La 4f": {"electrons_per_atom": 0.1, "centre_eV": -0.61, "lower_mark_eV": -1.6, "upper_mark_eV": -0.1}, "Sc 3d": {"electrons_per_atom": 1.6, "centre_eV": -0.77, "lower_mark_eV": -1.8, "upper_mark_eV": -0.1}}, "states_at_the_fermi_level_per_eV_per_atom": 1.24, "mean_states_per_eV_per_atom_in_ranges_from_the_fermi_level": {"−1.5 to 0 eV": 1.07, "−0.3 to 0 eV": 1.04, "0 to 0.3 eV": 1.33, "0 to 1.5 eV": 1.34}, "shares_at_the_fermi_level_percent": {"La 5d": 60, "Sc 3d": 20, "La 4f": 6, "the rest": 15}, "states_at_the_fermi_level_per_eV_per_atom_of_its_element": {"La 5d": 1.48, "La 4f": 0.14, "Sc 3d": 1.47}}, "ground_state": {"method": "r²SCAN", "program": "our DFT code", "energy_above_hull_meV_per_atom": 49, "magnetic_order": "ferromagnetic", "kind_of_order_is_decided_in_this_method": false}, "notes_on_the_results": {"notes": ["Within 1.5 eV of the Fermi level the density of states, per eV and atom and averaged over about 0.1 eV, is highest (2.13) at the upper end of that range. Within 1.5 eV of the Fermi level it is lowest (0.35) at the lower end of that range.", "The remaining notes are on the crystal's structure and ground state.", "The magnetic order is undecided, since the lowest states are too close to rank with confidence. DFT often gives a metal weak moments that the real one lacks, so this one's may not be real."]}, "run_times": {"this_property": ["Our DFT code, r²SCAN single point with density of states (12 atoms, 245 k-points, 1,352-point k-mesh for the density of states, spin-polarised): 1.9 min on 16 vCPUs (AMD EPYC)."]}}